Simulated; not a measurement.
{"formula": "Bi0.25Sc0.75FeO3", "space_group": "R3c", "property": "random alloy", "of": {"alloy": "Bi1-xScxFeO3", "x": 0.75}, "method": {"name": "r²SCAN+U (U = 2.5 eV on Fe) on a special quasirandom cell of 80 atoms, at 0 K and without the entropy of mixing; the gap is HSE06's without spin–orbit coupling, from that cell's highest filled level to its lowest empty one", "program": "The DFT code, and icet 4.0 for the arrangement", "known_error": "In our tests on 44 magnetic insulators of 3d metals, HSE06 missed the measured gap, mostly an edge of absorption, by 0.7 eV on average, and was usually too wide."}, "notes": ["The gap is that of one small arrangement, whose outermost levels may lie on a few atoms, so it can differ in a larger cell.", "In our tests two codes' mixing energies differed by up to 1.3 meV per atom, which here would be 0.03 eV in the interaction parameter.", "r²SCAN+U can choose the wrong magnetic order for an end member, or give one to a crystal that really has none.", "Spin–orbit coupling is left out, which may narrow the gap.", "The cell holds only 4 Bi atoms, so it is a rough stand-in for a random alloy.", "The distances are means over each shared site's 6 nearest atoms."], "caution": "Some of these results are doubtful; see the notes after them.", "structure": {"cell": {"a": 5.305, "c": 13.874}, "sites": [[{"Bi": 0.25, "Sc": 0.75}, "6a", 0, 0, 0], ["Fe", "6a", 0, 0, 0.2157], ["O", "18b", 0.0558, 0.3543, 0.2799]], "relaxed_in": "r²SCAN+U", "starting_structure": "one between the relaxed BiFeO3 and FeScO3, both begun in the structure of BiFeO3, which is a measured one from the Crystallography Open Database"}, "values": {"band_gap_eV": 2.92, "mixing_energy_meV_per_atom": 32.6, "interaction_parameter_eV_per_shared_site": 0.869, "formation_energy_eV_per_atom": -2.446, "net_spin_moment_μB_per_atom": 0.0, "mean_sizes_of_spin_moments_in_atomic_spheres_μB": {"Fe": 3.89}, "density_g_per_cm3": 5.59, "volume_Å3_per_atom": 11.27, "volume_above_vegards_law_percent": -0.1, "mean_nearest_neighbour_distances_Å": {"Bi–O": 2.33, "Sc–O": 2.14}}, "ground_state": {"method": "r²SCAN+U", "program": "dft", "energy_above_hull_meV_per_atom": 57}, "notes_on_the_results": {"notes": ["Those differ slightly, which adds to the error of any difference between the runs, and can by itself fail a check.", "Among measured and predicted phases the hull is of Fe2O3 (R-3c), Sc2O3 (Ia-3) and Bi2O3 (P2_1/c), and lies 24 meV per atom below the end members in this structure, from which the mixing energy is taken.", "The cell's spins were started in the antiferromagnetic order that was found for FeScO3. No other start was tried, so a lower state may exist, and a real alloy's spins may be disordered. The mixing energy is taken from each end member's own lowest state, which for BiFeO3 is antiferromagnetic.", "The structure is the supercell's average, in BiFeO3's symmetry, and the atoms lie up to 0.29 Å from its sites. A learned potential took the relaxation's first steps, and DFT finished it.", "The formation energy is relative to rhombohedral Bi, hcp Sc (ferromagnetic in r²SCAN, unlike the real metal; the moments lower that metal by about 40 meV per Sc atom), Fe's fitted energy and O₂'s fitted energy."]}, "run_times": {"this_property": ["r²SCAN+U single point, 9 runs: from 5 s (10 atoms, 4×4×4 k-mesh, light settings) to 27 s (10 atoms, 7×7×7 k-mesh, spin-polarised) on 4 vCPUs (Intel Xeon), summing to 1.9 min.", "r²SCAN+U single point, 2 runs (spin-polarised): 8 s (20 atoms, 32 k-points, light settings) and 14 s (10 atoms, 7×7×7 k-mesh) on 16 vCPUs (Intel Xeon).", "r²SCAN+U relaxation, 2 runs (10 atoms, 4×4×4 k-mesh, spin-polarised, 7 steps): 19 to 20 s each on 4 vCPUs (Intel Xeon).", "r²SCAN+U single point with band energies, 3 runs (10 atoms, 7×7×7 k-mesh, spin-polarised): from 11 s (bands at 57 k-points) to 19 s (bands at 97 k-points) on 16 vCPUs (Intel Xeon), summing to 48 s.", "r²SCAN+U single point with band energies (10 atoms, 4×4×4 k-mesh, bands at 15 k-points, spin-polarised): 11 s on 4 vCPUs (Intel Xeon 6975P-C).", "r²SCAN+U+SOC single point with band energies (10 atoms, 4×4×4 k-mesh, bands at 15 k-points): 44 s on 16 vCPUs (Intel Xeon).", "The learned potential PET-OMat, first guess at the structure, which DFT may not use (10 atoms): 8 s on 4 vCPUs (AMD EPYC).", "r²SCAN+U single point, 14 runs (spin-polarised): from 7 s (10 atoms, 98 k-points, light settings) to 23 s (10 atoms, 7×7×7 k-mesh) on 4 vCPUs (AMD EPYC), summing to 3.3 min.", "r²SCAN+U single point, 5 runs (spin-polarised): from 13 s (20 atoms, 108 k-points, light settings) to 3.1 min (80 atoms, 48 k-points) on 16 vCPUs (AMD EPYC), summing to 4.2 min.", "r²SCAN+U relaxation, 3 runs (10 atoms, spin-polarised): from 12 s (4×4×4 k-mesh, 2 steps) to 18 s (108 k-points, 5 steps) on 4 vCPUs (AMD EPYC), summing to 47 s.", "r²SCAN+U relaxation, 2 runs (spin-polarised): 12 s (10 atoms, 108 k-points, 6 steps) and 1.8 min (80 atoms, 12 k-points, 5 steps) on 16 vCPUs (AMD EPYC).", "r²SCAN+U single point (10 atoms, 108 k-points, light settings): 6 s on 4 vCPUs (AMD EPYC).", "r²SCAN+U single point with band energies, 5 runs (spin-polarised): from 8 s (10 atoms, 7×7×7 k-mesh, bands at 15 k-points) to 5.5 min (80 atoms, 48 k-points, bands at 29 k-points) on 16 vCPUs (AMD EPYC), summing to 12 min.", "The learned potential PET-OMat, relaxations of the shaken end members, with the choice of their supercell (80 atoms): 37 s on 4 vCPUs (Intel Xeon).", "icet and the learned potential PET-OMat, search for a special quasirandom structure, and its relaxation to start DFT from (80 atoms): 34 s on 4 vCPUs (Intel Xeon).", "HSE06 single point with band energies (80 atoms, 8 k-points, bands at 2 k-points, spin-polarised): 3.8 min on 32 vCPUs (AMD EPYC).", "Together these used 7.8 vCPU-hours.", "Of these, the runs added for a random alloy's supercell (methods run: r²SCAN+U, a learned potential, HSE06) used 7.6 vCPU-hours.", "A calculation may also rest on runs that weren't added for it.", "Its runs, timed or not, include those on its pure end members."]}}